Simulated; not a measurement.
{"formula": "RbDyS2", "space_group": "R-3m", "property": "quasiparticle band gap", "method": {"name": "G₀W₀ from r²SCAN, without phonons or spin–orbit coupling", "program": "our DFT code", "known_error": "In our tests on five crystals with 4f electrons in the core, to which it gave 4 to 7 eV, G₀W₀ from r²SCAN lay 0.4 to 2.2 eV above the measured gap, mostly an edge of absorption, which real 4f levels can lower."}, "notes": ["The 4f electrons of Dy are held in the core, so this is the gap between the other bands, and any 4f level inside it is missed. There is no harder PAW file with that core, so every run has the usual one for Dy.", "Excitons absorb light below this gap: by some tens of meV in a covalent semiconductor, by up to several tenths of an eV in an oxide, and by 1 to 4 eV where molecular ions or separate groups, such as NO₂⁻ or VO₄³⁻, hold them.", "Our DFT code gives the quasiparticle levels, and our own scripts extrapolate them in plane waves and k-points and interpolate them onto a denser mesh of k-points.", "Coordinates of k are in the reciprocal axes of the conventional cell.", "The remaining notes are on the crystal's structure and ground state.", "Dy is calculated as trivalent, with its 4f electrons held in the core, so their moment and levels are left out. Its PAW file is pslibrary's, regenerated with an added f projector that was set by agreement with VASP."], "structure": {"cell": {"a": 4.036, "c": 22.828}, "sites": [["Rb", "3a", 0, 0, 0], ["Dy", "3b", 0, 0, 0.5], ["S", "6c", 0, 0, 0.2312]], "relaxed_in": "r²SCAN+rVV10", "starting_structure": "a measured one from the Crystallography Open Database"}, "values": {"band_gap_eV": 4.03, "gap_type": "indirect", "valence_top_at": "Γ", "conduction_bottom_at": "zone-boundary point k = (0, 0.5, 1)", "least_direct_gap_eV": 4.73, "least_direct_gap_at": "zone-boundary point k = (0, 0.5, 1)", "numerical_error_eV": 0.07, "quasiparticle_weight_at_valence_top": 0.78, "quasiparticle_weight_at_conduction_bottom": 0.81, "gap_between_the_same_states_in_r²SCAN_eV": 2.64, "gap_between_the_same_states_with_bare_exchange_eV": 9.3}, "ground_state": {"method": "r²SCAN+rVV10", "program": "our DFT code", "energy_above_hull_meV_per_atom": 0, "band_gap_eV": 2.59, "magnetic_order_without_4f_moments": "none"}, "notes_on_the_results": {"notes": ["G₀W₀ starts from r²SCAN without rVV10, whose gap on this structure is 2.64 eV.", "On 49 k-points, with the screening and the empty bands cut off at 100 eV, G₀W₀'s gap is an unconverged 3.79 eV. Extrapolating the mesh, from 32 and 49 points, changes that by +0.05 eV. Extrapolating the basis, by runs with harder PAW files and cutoffs of up to 400 eV on a coarser mesh, and by a remainder that is fitted to higher cutoffs in small cells, changes it by +0.19 eV. The numerical error is about ±0.07 eV, mostly from the basis."]}, "run_times": {"this_property": ["Our DFT code, G₀W₀@r²SCAN quasiparticle energies with their ground state, 6 runs (4 atoms): from 4 s (4 k-points, 260 bands, 100 eV screening cutoff) to 23 s (4 k-points, 1,966 bands, 400 eV screening cutoff) on 4 vCPUs, summing to 57 s.", "Our DFT code, r²SCAN+rVV10 single point with band energies (4 atoms, 100 k-points, bands at 11 k-points): 3 s on 4 vCPUs (AMD EPYC).", "Together these used 4.0 vCPU-minutes."]}}